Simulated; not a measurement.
{"formula": "YSc2Al", "space_group": "P4/mmm", "property": "Bader charges", "method": {"name": "r²SCAN, with Bader's analysis of the density", "program": "our DFT code", "known_error": "In our tests on over 100 crystals, our DFT code's and VASP's mean charges of an element differed by 0.01 e in the median, and by about 0.3 e at most, in perchlorates, where our DFT code's match a calculation with all the electrons."}, "notes": ["A Bader charge is not an oxidation state: in a salt it's usually smaller, and in an alloy it also counts how the atoms share the space.", "Our own script averages the atoms' charges, and gives any maximum of the density on a bond between two like atoms of a non-metal or metalloid to those atoms.", "Electrons between the atoms, as in an electride, count as an atom's unless the density has a maximum there."], "caution": "The crystal's structure or ground state is in some doubt; see the notes after the results.", "structure": {"cell": {"a": 4.551, "c": 4.582}, "sites": [["Y", "1a", 0, 0, 0], ["Sc", "2e", 0, 0.5, 0.5], ["Al", "1c", 0.5, 0.5, 0]], "relaxed_in": "r²SCAN", "starting_structure": "a calculated one from the Alexandria database"}, "values": {"mean_charges_e": {"Y": 0.96, "Sc": 0.67, "Al": -2.31}, "mean_basin_volumes_Å3": {"Y": 20.2, "Sc": 18.5, "Al": 37.9}}, "ground_state": {"method": "r²SCAN", "program": "our DFT code", "energy_above_hull_meV_per_atom": 65, "magnetic_order": "ferromagnetic"}, "notes_on_the_results": {"notes": ["The remaining notes are on the crystal's structure and ground state.", "Another structure of this formula, one from Alexandria in space group Immm, lies 18 meV per atom below the crystal.", "DFT often gives a metal weak moments that the real one lacks, so this one's may not be real."]}, "run_times": {"this_property": ["Our DFT code, r²SCAN single point with Bader charges (4 atoms, 2,304 k-points, spin-polarised): 87 s on 4 vCPUs (Intel Xeon)."]}}